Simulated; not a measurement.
{"formula": "ZrSiO4", "space_group": "I4_1/amd", "property": "the band gap in LAK, TASK, mTASK or HLE17, semilocal stand-ins for a hybrid", "method": {"name": "a meta-GGA made for gaps, starting from the crystal as relaxed in r²SCAN", "program": "VASP 6.6.1", "settings": {"functional": "TASK"}, "run_in": "TASK", "in_general": "Each meta-GGA is self-consistent on the ground state's structure and magnetic order, without spin–orbit coupling. In our tests against measured gaps, mean errors for s–p semiconductors and wide-gap insulators were: TASK +0.1 and −0.5 eV, mTASK +0.4 and +0.5, LAK −0.2 and −2.4, HLE17 −0.3 and −1.7, and r²SCAN −0.6 and −2.5. All were low for oxides with empty d shells, and TASK averaged −0.7 in oxides and fluorides. VASP gives the levels, and our own scripts find the band edges. Any check in GPAW calls Libxc through a wrapper of our own for LAK and HLE17, and makes some of its PAW files afresh."}, "structure": {"origin_choice": 2, "cell": {"a": 6.624, "c": 5.988}, "sites": [["Zr", "4a", 0, 0.75, 0.125], ["Si", "4b", 0, 0.25, 0.375], ["O", "16h", 0, 0.066, 0.1959]], "relaxed_in": "r²SCAN", "starting_structure": "a measured one from the Crystallography Open Database"}, "values": {"band_gap_in_TASK_in_eV": 6.01, "excess_of_the_least_direct_gap_over_the_band_gap_in_TASK_in_eV": 0.19}, "notes_on_the_results": {"notes": ["Band gap in TASK, by VASP, on the structure that r²SCAN gave: 6.01 eV, indirect, from Γ to a point near k = (0.42, 0.42, 0.5). The least direct gap is 6.20 eV, at Γ. Here k is in the reciprocal axes of the conventional cell.", "Band gap in r²SCAN itself, by our DFT code in the ground state: 5.24 eV, indirect, from Γ to a point near k = (0.42, 0.39, 0.45)."]}, "run_times": {"this_calculation": ["VASP, TASK ground state and band-edge search (12 atoms, 4×4×4 k-mesh): 68 s on 16 vCPUs (Intel Xeon)."]}}